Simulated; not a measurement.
{"formula": "Cd2ZnTe3", "space_group": "Cc", "property": "lattice thermal conductivity", "of": {"temperature_K": 600}, "method": {"name": "the phonons' Boltzmann equation with three-phonon, four-phonon and isotope scattering, and wave-like tunnelling between branches, on forces from r²SCAN+rVV10", "program": "The DFT code, phono3py 4.13 and FourPhonon 1.3, with our own scripts for the force constants", "known_error": "In our tests near 300 K, some in PBEsol, crystals that were too anharmonic for this method or had imaginary modes came out at 0.3 to 4 times the measured value."}, "notes": ["Cd and Zn are ordered here on sites with like surroundings, over which a real sample may mix them at random. The conductivity is the ordered model's. Scattering by disorder is left out, so the disordered alloy's may be several times lower, above all where it mixes unlike masses.", "An element's sites are numbered in the order in which the structure lists them.", "Wavevectors q are in the reciprocal axes of the conventional cell.", "The values leave out spin–orbit coupling.", "The remaining notes are on the crystal's structure and ground state.", "The gap in r²SCAN+rVV10 is typically 20 to 30% too narrow, by our tests.", "With spin–orbit coupling a gap in r²SCAN+rVV10 is usually too narrow, so it needn't be nearer the real one than the gap without."], "caution": "Some of these results are doubtful; see the notes after them.", "values": {"conductivity_W_per_m_K": null}, "structure": {"cell": {"a": 7.791, "b": 13.542, "c": 7.771, "beta": 109.16}, "sites": [["Cd", "4a", 0, 0.0845, 0], ["Cd", "4a", 0.0022, 0.2542, 0.4994], ["Zn", "4a", 0.0006, 0.4203, 0.9987], ["Te", "4a", 0.1166, 0.4253, 0.3602], ["Te", "4a", 0.1208, 0.2601, 0.8823], ["Te", "4a", 0.1423, 0.0843, 0.3832]], "relaxed_in": "r²SCAN+rVV10", "starting_structure": "a calculated one from the Alexandria database"}, "ground_state": {"method": "r²SCAN+rVV10", "program": "dft", "energy_above_hull_meV_per_atom": 4, "magnetic_order": "none"}, "notes_on_the_results": {"notes": ["The conductivity isn't settled, since in displacements as large as thermal motion's at 600 K the cubic forces are 32.3% of the harmonic ones, and we trust force constants of the lattice at rest only up to 30%. Its phonons' widths are on average 4.9% of their frequencies. The fitted force constants give no imaginary phonon.", "The solution itself came to 1.73 W/(m K), as a mean over directions. That and the figures below may be far off, and count as no values. In our tests, crystals that were too anharmonic mostly came out at 0.4 to 0.9 times their measured conductivities, but CuI at 4 times. The force constants were fitted to the forces in 142 randomly displaced supercells, with Born charges found by perturbation theory with r²SCAN.", "By direction, the solution came to 1.84 W/(m K) along a, 1.66 along b and 1.69 along c.", "The heat capacity is 1.27 MJ/(m³ K). In displacements as large as classical thermal motion's, the cubic forces are 32% of the harmonic ones. The strongest bonds set that figure, which says little of a loosely held atom. Over all the modes, most of which carry little heat, the phonons' widths are on average 4.9% of their frequencies, and would be 2.6% without four-phonon scattering. Four-phonon collisions make 33% of the scattering of those that carry the heat.", "Half of the heat is carried by phonons below 22 cm⁻¹, and nine tenths below 68, in a spectrum that reaches 189. Half is carried by free paths of over 69 nm, in modes that hold 0.48% of the heat capacity. Half is carried by phonons that are faster than 1.7 km/s, and half by those that live longer than 39 ps. These medians follow whichever modes still carry the heat, so more scattering can raise them.", "By frequency, 44% of the heat is carried below 20 cm⁻¹, and from there, in steps of 10 cm⁻¹, the shares are 29, 7, 4, 3, 3, 2 and 2%, with 5% above 90. By branch, counted from the lowest at each wavevector, the first 6 carry 30, 28, 20, 2, 1 and 1%, and the other 30 together 19%.", "These are the 8 modes with the largest shares of the heat on this mesh of 810 wavevectors, each with its number of equivalent wavevectors, its frequency, speed and lifetime, and their joint share: branch 3 at q = (0, 1/5, 0), ×2, 17 cm⁻¹, 3.4 km/s, 91 ps, 3.4%; branch 3 at q = (1/9, 0, 0), ×2, 19 cm⁻¹, 3.6 km/s, 66 ps, 2.6%; branch 3 at q = (0, 0, 1/9), ×2, 19 cm⁻¹, 3.6 km/s, 65 ps, 2.6%; branch 3 at q = (0, 1/5, 1/9), ×4, 23 cm⁻¹, 3.3 km/s, 45 ps, 2.5%; branch 3 at q = (1/9, 1/5, 0), ×4, 24 cm⁻¹, 3.3 km/s, 41 ps, 2.3%; branch 3 at q = (1/9, 0, −1/9), ×2, 18 cm⁻¹, 3.1 km/s, 75 ps, 2.2%; branch 2 at q = (1/9, 1/5, 0), ×4, 14 cm⁻¹, 2.0 km/s, 86 ps, 1.9%; branch 1 at q = (1/9, 1/5, 0), ×4, 11 cm⁻¹, 1.8 km/s, 110 ps, 1.9%. The modes nearest Γ also stand for the longer waves that the mesh misses, so their shares, and those of the lowest frequencies, depend on the mesh. The four-phonon rates are sampled at random, so the lifetime and share of a mode that is scattered mostly that way can be far off.", "It would be 56% higher without four-phonon scattering, the same with one isotope of each element, and the same by relaxation times, which treat every collision as resisting the flow. Tunnelling between modes gives 9% of it, or 0.15 W/(m K), which is left out of the shares of the heat above. Our own correction for the longest sound waves, which phono3py's mesh samples poorly, gives 14% of the conductivity. In grains of 100 nm, whose walls scatter every phonon, it is 1.07 W/(m K), or 62% as much. That includes 0.15 W/(m K) of tunnelling, which was calculated again with the walls' scattering added to the modes' widths. Of the heat in those grains, tunnelling aside, half is carried below 28 cm⁻¹ and nine tenths below 85, and the lowest three branches carry 62%. With tunnelling, the conductivity within such a grain is 1.11 W/(m K) along a, 1.03 along b and 1.05 along c. Tunnelling isn't calculated again for the mean values without four-phonon scattering and with one isotope of each element, but is held at 0.15 W/(m K).", "By the fitted force constants, the lowest optical mode at Γ is 30 cm⁻¹, moving the atoms mostly along a, with 49% of its kinetic energy on Te (20% on Te1 and 17% on Te2) and 46% on Cd (24% on Cd1 and 22% on Cd2); and the lowest mode of the waves that double the cell, at q = (0, 0, 1/2), is 25 cm⁻¹, with 52% of its kinetic energy on Te (20% on Te3 and 17% on Te1) and 40% on Cd (20% on Cd1 and 20% on Cd2). Under 40 cm⁻¹ the fit can be off by tens of cm⁻¹, and can hide a weak instability. A mode can be low because its atoms are heavy, so these shares needn't show which atom is held most loosely.", "At 600 K its phonons are strongly damped. Heat then also shifts their frequencies, which is left out, and can change the value by a third or more.", "A separate calculation of its harmonic spectrum, by frozen waves, found no imaginary mode at its own wavevectors."]}, "run_times": {"this_property": ["Drawing of randomly displaced supercells: 2 s on 4 vCPUs (AMD EPYC).", "r²SCAN+rVV10 single point, 122 runs: from 8 s (36 atoms, 6 k-points) to 62 s (60 atoms, 12 k-points) on 16 vCPUs, summing to 49 min.", "r²SCAN+rVV10 single point, 19 runs: from 26 s (36 atoms, 9 k-points) to 3.1 min (36 atoms, 18 k-points) on 4 vCPUs, summing to 24 min.", "r²SCAN+rVV10 single point, 5 runs (60 atoms): from 3 s to 4 s (both of those: 6 k-points) on one H100 GPU, summing to 17 s.", "r²SCAN DFPT permittivity and Born charges with their ground state (12 atoms, 4×4×4 k-mesh, 6×6×6 k-mesh for the density and further k-points of its own for the field's response): 3.1 min on 16 vCPUs (AMD EPYC).", "phono3py and FourPhonon, phonon Boltzmann transport with three-phonon scattering and randomly sampled four-phonon processes, after a fit of force constants to given forces (12 atoms, 810 three-phonon q-points): 7.7 min on 16 vCPUs (Intel Xeon).", "Together these used 18 vCPU-hours and 17 s of an H100."]}}